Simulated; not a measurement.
{"formula": "Sc6Mg2CS", "space_group": "Fm-3m", "property": "electric field gradients and quadrupole couplings", "method": {"name": "r²SCAN", "program": "dft", "known_error": "In our tests on 74 crystals, none a known magnet or with a U, 83 quadrupole couplings lay typically 10% from the measured ones, but small ones can be far off, and in four salts with nearly degenerate d orbitals Fe's Mössbauer splittings were mostly 1.6 to 3 times too large."}, "notes": ["The gradients are for atoms at rest. Vzz is the tensor's principal value of largest size. A coupling is the size of eQVzz/h, for the isotope's tabulated quadrupole moment Q (Stone, IAEA, INDC(NDS)-0833, 2021).", "The gradients are those of the magnetic state, whose order, uneven filling of the orbitals or slight distortion can give a site a gradient or an asymmetry that the structure's symmetry forbids. Where it makes a site's atoms differ, the largest is given. An NQR line leaves out the hyperfine field of that order, which would split it."], "caution": "The crystal's structure or ground state is in some doubt; see the notes after the results.", "structure": {"cell": {"a": 9.498}, "sites": [["Sc", "24e", 0.236, 0, 0], ["Mg", "8c", 0.25, 0.25, 0.25], ["C", "4a", 0, 0, 0], ["S", "4b", 0.5, 0.5, 0.5]], "relaxed_in": "r²SCAN", "starting_structure": "a guess, made by putting other elements into another crystal's structure, and relaxing or resizing it with learned potentials"}, "values": {"sites": {"Sc": {"Vzz_1e21_V_per_m2": -6.3, "asymmetry": 0.0, "Vzz_axis": "along ⟨100⟩ (along its bonds to C and S)", "isotope": "45Sc", "quadrupole_coupling_size_MHz": 33.5, "highest_NQR_line_MHz": 7.18}, "Mg": {"Vzz_1e21_V_per_m2": 0.0}, "C": {"Vzz_1e21_V_per_m2": 0.0}, "S": {"Vzz_1e21_V_per_m2": 0.0}}}, "ground_state": {"method": "r²SCAN", "program": "dft", "energy_above_hull_meV_per_atom": 2, "magnetic_order": "ferromagnetic", "kind_of_order_is_decided_in_this_method": false}, "notes_on_the_results": {"notes": ["Among the atoms of Sc, Vzz lies along 3 different directions.", "The remaining notes are on the crystal's structure and ground state.", "The magnetic order is undecided, since a rougher run with opposed spins, which are slight within the atomic spheres, ended near or below parallel spins and wasn't followed up. DFT often gives a metal weak moments that the real one lacks, so this one's may not be real."]}, "run_times": {"this_property": ["r²SCAN single point with electric field gradients, 2 runs (10 atoms, spin-polarised): 16 s (1,024 k-points) and 23 s (12×12×12 k-mesh) on 16 vCPUs (AMD EPYC)."]}}